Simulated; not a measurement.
{"formula": "La3Ni4Ge2", "space_group": "C2/m", "property": "relaxed structure and formation energy", "method": {"name": "r²SCAN", "program": "dft", "known_error": "On alloys and other crystals with few anions or none in our tests, it missed measured formation enthalpies by 0.05 eV per atom and volumes by 1.5% on average. Its competing phases and elements may have used any of our builds. Put on one zero, their energies agreed within 0.13 meV per atom in nine of ten, but about one magnetic run in fifty ended in another state."}, "notes": ["A learned potential took the relaxation's first steps, and DFT finished it. No distortion of lower symmetry was looked for, except any that an order of spins or orbitals brings, so the crystal may be unstable against one.", "The hull is built from a list of measured and predicted phases of these elements, in the same method. Most of those were relaxed by a learned potential and then loosely by DFT, which in a few left the potential's cell as it was.", "In our tests the cohesive energies of 22 transition metals missed by 0.4 eV per atom on average, and a compound carries its elements' errors in proportion.", "The states at the Fermi level are averaged over about 0.1 eV.", "A label such as La1 counts that element's sites, in the structure's order.", "The formation energy is relative to double hcp La, ferromagnetic fcc Ni and diamond Ge.", "Our list of phases has no other structure of this formula, so none was compared."], "structure": {"cell": {"a": 11.1, "b": 4.087, "c": 8.294, "beta": 100.84}, "sites": [["La", "2a", 0, 0, 0], ["La", "4i", 0.3364, 0, 0.3288], ["Ni", "4i", 0.0542, 0, 0.3897], ["Ni", "4i", 0.2766, 0, 0.941], ["Ge", "4i", 0.3873, 0, 0.7181]], "relaxed_in": "r²SCAN", "before_relaxation": {"source": "a calculated one from the Alexandria database", "space_group": "C2/m", "cell": {"a": 11.085, "b": 4.112, "c": 8.365, "beta": 101.95}, "sites": [["La", "2a", 0, 0, 0], ["La", "4i", 0.3367, 0, 0.3281], ["Ni", "4i", 0.055, 0, 0.3899], ["Ni", "4i", 0.2774, 0, 0.9391], ["Ge", "4i", 0.3869, 0, 0.7176]]}}, "values": {"formation_energy_eV_per_atom": -0.542, "energy_above_hull_meV_per_atom": 64, "cohesive_energy_eV_per_atom": 4.78, "band_gap_eV": 0.0, "states_at_fermi_level_per_eV_per_atom": 0.77, "unenhanced_sommerfeld_coefficient_mJ_per_K2_per_mol_of_atoms": 1.8, "density_g_per_cm3": 7.16, "volume_Å3_per_atom": 20.53, "magnetic_order": "none", "dimensions_of_bonding": 3, "is_polar": false, "nearest_neighbours_Å": {"Ni–Ge": 2.37, "Ni–Ni": 2.37, "La–Ni": 3.11}, "neighbours": {"La1": "8 Ni (2 at 3.17, 4 at 3.18 and 2 at 3.20 Å) and 4 Ge at 3.18 Å", "La2": "8 Ni at 3.11 to 3.27 Å and 4 Ge (1 at 3.16, 1 at 3.17 and 2 at 3.18 Å)", "Ni1": "2 Ge at 2.37 Å, 1 Ni at 2.37 Å and 6 La (2 at 3.13, 3 at 3.17 and 1 at 3.27 Å)", "Ni2": "2 Ni at 2.39 Å, 1 Ge at 2.40 Å and 6 La at 3.11 to 3.20 Å", "Ge": "3 Ni (2 at 2.37 and 1 at 2.40 Å) and 6 La (1 at 3.16, 1 at 3.17 and 4 at 3.18 Å)"}, "lowest_mixture_of_other_formulas": [{"formula": "LaNiGe", "space_group": "I4_1md", "share_of_atoms": 0.436, "formation_energy_eV_per_atom": -0.765, "structure_is_by_analogy": true}, {"formula": "La2Ni7", "space_group": "P6_3/mmc", "share_of_atoms": 0.385, "formation_energy_eV_per_atom": -0.257, "structure_is_from": "the Materials Project"}, {"formula": "La4Ge3", "space_group": "I-43d", "share_of_atoms": 0.179, "formation_energy_eV_per_atom": -0.974, "structure_is_by_analogy": true}], "energy_above_that_mixture_meV_per_atom": 64}, "notes_on_the_results": {"notes": ["The relaxed crystal is itself among the listed phases, one from Alexandria.", "No lower state came from starting with parallel or opposed spins."]}, "run_times": {"relaxation_and_ground_state": ["The learned potential PET-OMat, first guess at the structure, which DFT may not use (9 atoms): 7 s on 4 vCPUs (AMD EPYC).", "r²SCAN single point, 2 runs (9 atoms): 15 s (200 k-points, light settings) and 20 s (60 k-points, spin-polarised) on 4 vCPUs (AMD EPYC).", "r²SCAN single point, 9 runs: from 10 s (9 atoms, 200 k-points, spin-polarised, light settings) to 25 s (18 atoms, 100 k-points, spin-polarised, light settings) on 16 vCPUs (AMD EPYC), summing to 2.2 min.", "r²SCAN relaxation (9 atoms, 225 k-points, 5 steps): 13 s on 16 vCPUs (AMD EPYC).", "r²SCAN single point with band energies (9 atoms, 240 k-points, bands at 353 k-points): 20 s on 16 vCPUs (AMD EPYC).", "Together these used 47 vCPU-minutes."]}}